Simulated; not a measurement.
{"formula": "NaBa4Al2B8O18Br3", "space_group": "P4_2nm", "property": "band gap", "method": {"name": "HSE06, without phonons or spin–orbit coupling, but for the values that name the coupling", "program": "dft", "known_error": "In our tests on crystals other than halides to which it gave 4 to 6 eV, HSE06 missed 14 measured band gaps by 0.4 eV on average, nearly always too narrow, and 28 edges of absorption by as much, either way."}, "structure": {"cell": {"a": 12.225, "c": 6.882}, "sites": [["Na", "2a", 0, 0, 0.0114], ["Ba", "8d", 0.0212, 0.2737, 0.3514], ["Al", "4c", 0.2057, 0.2057, 0.8443], ["B", "4c", 0.2724, 0.2724, 0.2161], ["B", "4c", 0.3192, 0.3192, 0.5483], ["B", "8d", 0.0308, 0.7699, 0.8137], ["O", "4c", 0.2037, 0.2037, 0.0999], ["O", "4c", 0.2513, 0.2513, 0.4234], ["O", "4c", 0.3006, 0.3006, 0.7507], ["O", "8d", 0.0599, 0.802, -0.0003], ["O", "8d", 0.0749, 0.2379, 0.7568], ["O", "8d", 0.11, 0.7494, 0.6767], ["Br", "2a", 0, 0, 0.4292], ["Br", "4b", 0, 0.5, 0.0845]], "relaxed_in": "r²SCAN", "starting_structure": "a measured one from the Crystallography Open Database"}, "values": {"band_gap_eV": 5.0, "gap_type": "direct", "valence_top_at": "Γ", "conduction_bottom_at": "Γ", "least_direct_gap_eV": 5.0, "band_gap_with_spin_orbit_eV": 4.98}, "ground_state": {"method": "r²SCAN", "program": "dft", "energy_above_hull_meV_per_atom": 0, "band_gap_eV": 4.34, "magnetic_order": "none"}, "notes_on_the_results": {"notes": ["The gap with spin–orbit coupling is HSE06's, less the 0.02 eV that the coupling takes from the gap in r²SCAN on this structure."]}, "run_times": {"this_property": ["HSE06 single point with band energies (72 atoms, 4 k-points, bands at 2 k-points): 47 s on 32 vCPUs (AMD EPYC).", "r²SCAN+SOC single point with band energies (72 atoms, 8 k-points, with a search for the band edges over many further k-points): 8.5 min on 16 vCPUs (AMD EPYC).", "Together these used 2.7 vCPU-hours.", "Of these, the runs added for a study of the band edges with spin–orbit coupling (methods run: r²SCAN+SOC) used 2.3 vCPU-hours.", "A calculation may also rest on runs that weren't added for it."]}}